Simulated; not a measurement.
{"formula": "YRh3Cu2", "space_group": "P6/mmm", "property": "magnetic moments under pressure", "method": {"name": "r²SCAN, from cells of slightly less and more volume with the shape and atoms relaxed, at 0 K", "program": "dft", "known_error": "In our tests of r²SCAN on three strongly magnetic metals, the net moment's fall with pressure was within 12% of the measured one in two of them, but three times too small in YFe₂, and in 29 crystals whose d ln m/d ln V was 1 or more, another meta-GGA found no magnetic order in half, and typically differed by a factor of two in the rest."}, "caution": "The crystal's structure or ground state is in some doubt; see the notes after the results.", "structure": {"cell": {"a": 5.215, "c": 4.032}, "sites": [["Y", "1a", 0, 0, 0], ["Rh", "3g", 0.5, 0, 0.5], ["Cu", "2c", "1/3", "2/3", 0]], "relaxed_in": "r²SCAN", "starting_structure": "a calculated one from the Alexandria database"}, "values": {"log_moment_slope_with_log_volume": 18.7, "hydrostatic_bulk_modulus_GPa": 166}, "ground_state": {"method": "r²SCAN", "program": "dft", "energy_above_hull_meV_per_atom": 81, "magnetic_order": "antiferromagnetic", "kind_of_order_is_decided_in_this_method": false}, "notes_on_the_results": {"notes": ["With 2% less and more volume (steps of 0.02 in ln V), and the shape and atoms relaxed, in the same magnetic order, the pressure changes by +3.49 and −3.17 GPa, which is a bulk modulus of 166 GPa. Each 1% of volume changes a by 0.32% and c by 0.36%.", "The integral of the spin density's size, which is 0.12 μB per atom, changes by −44.58% when squeezed and by +30.26% when stretched, so d ln m/d ln V is 18.71.", "The remaining notes are on the crystal's structure and ground state.", "The magnetic order is undecided, since the lowest states are too close to rank with confidence. DFT often gives a metal weak moments that the real one lacks, so this one's may not be real."]}, "run_times": {"this_property": ["r²SCAN relaxation in a fixed cell, 5 runs (12 atoms, 600 k-points, spin-polarised, 1 step): 23 to 44 s each on 16 vCPUs (Intel Xeon), summing to 2.8 min."]}}